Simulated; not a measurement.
{"material": "amorphous SiO₂/largely crystalline HfO₂ with an oxide layer of 50% Lu and 50% Mg", "family": "dipole layers between amorphous silica and largely crystalline hafnia", "design": {"dopant": "Mg", "codopant": "Lu", "share": 50}, "added_cations_1e14_per_cm2": {"Lu": 3.63, "Mg": 3.63}, "method": "Learned potentials made this structure. NEP89 quenched the two films, and PET-MAD relaxed them, and then, with every mass set to 25 u, melted the middle of the stack at 5000 K, held it at 3200 K for 4.5 ps, cooled it to 1400 K in 9 ps and then to 100 K, and relaxed it. r²SCAN at 500 eV (PAW, Γ point, dipole correction) then relaxed it for up to 12 steps, towards 0.12 eV/Å. Atoms tagged 0 stayed where the potentials put them, and those tagged 2 moved as one body. The undoped stacks' and crystalline oxides' values were calculated beforehand in the DFT code, with the same PAW files. A threshold shift is the vacuum step of a blank, which is the same stack with a layer of HfO₂, less this stack's.", "check_against_measurements": "This method missed its check: for six elements, differences between mean shifts were 0.32 V off, where 0.25 was allowed and predicting no change gives 0.44. That supports a large change's direction, and not its size. The other quantities are unchecked. No measured shift was compared for Lu.", "limits": "There is no silicon channel, gate metal or fixed charge, and the layer was put at the interface by hand. The potentials have no explicit long-range electrostatics. PET-MAD's energies favour large dipoles more than r²SCAN's do, so it probably exaggerates differences between layers. The slab's free faces can set its gap. The melt's height is fixed by an assumed volume for each oxide, which the added thickness mostly repeats.", "note": "This is one small glass. Its step scatters from glass to glass by 0.6 to 1.2 V, depending on the layer, so only the mean of many is a prediction. A state's shares are as the DFT code divides it among the atoms, and another division would give other shares.", "zero_of_the_shifts": "The blank only adds HfO₂ to HfO₂, which should shift nothing, yet its vacuum step lies 0.26 ± 0.05 V from that of the stack with no layer, for an unknown cause. So the zero of these shifts is unsure by about that much, and those from the blank were mostly more negative than the measured ones.", "threshold_shift_of_all_cells_V": {"mean": -0.289, "standard_error": 0.077, "cells": 128, "mean_from_the_stack_with_no_layer": -0.025}, "r2SCAN": {"vacuum_step_hafnia_less_silica_eV": -1.333, "slab_gap_eV": 3.6, "highest_filled_state_shares": {"O": 0.95, "Si": 0.03, "Hf": 0.0, "Lu": 0.01, "Mg": 0.01}, "lowest_empty_state_shares": {"O": 0.56, "Si": 0.41, "Hf": 0.0, "Lu": 0.01, "Mg": 0.02}, "threshold_shift_V": -0.238, "largest_force_left_eV_per_angstrom": 0.086, "dopants": {"Lu": {"effective_coordination_number": 5.22, "oxygen_bond_angstrom": 2.194, "share_of_its_oxygens_on_Si": 0.44, "share_of_its_oxygens_on_Hf": 0.56}, "Mg": {"effective_coordination_number": 4.36, "oxygen_bond_angstrom": 2.023, "share_of_its_oxygens_on_Si": 0.6, "share_of_its_oxygens_on_Hf": 0.4}}, "Si_O_Si_bridges": 41, "oxygens_on_one_Si": 13, "O_O_bonds": 0}, "structure_from_the_learned_potentials": {"cell_angstrom": [10.5, 10.5, 28.0], "elements": "O Si Si O O Si Si O O Si O O O O O O Si Si O O O O O Si O O O O O Si O O Si Si Si O O O O O Si O Si O O Si O Si O O O O O O Si Si Si O Si O Si O O O O O Si Si Si O O O O O O O Hf O O Hf Hf O Hf O Hf O O Hf O O O Hf O O Hf O Hf O O Hf O O O O Hf O O O Hf Hf O O O Hf O Hf O Hf O O O Hf O Hf O Hf O O O Hf O O Hf O O Hf O Hf O O O Hf O O Lu O Mg Mg O Lu Mg Lu O Mg O O O Lu O O O O", "tags": "011101101001001000001100111100000101100011010011010001100011010011011000122121121211212112122221111211222212211222212111211221121211122122112122111111111111111111", "positions_angstrom": [[3.617, 1.126, 7.256], [10.133, 1.795, 11.878], [6.554, 0.317, 10.781], [7.382, 0.719, 9.473], [2.63, 7.328, 5.429], [9.66, 6.684, 9.988], [3.685, 1.024, 10.895], [6.095, 4.151, 5.666], [8.959, 7.834, 10.755], [1.507, 3.139, 6.052], [9.418, 0.23, 5.883], [1.952, 8.256, 9.902], [2.141, 4.634, 5.813], [0.182, 6.115, 5.875], [6.037, 3.094, 10.097], [10.441, 2.784, 5.72], [6.279, 2.517, 5.857], [1.749, 6.162, 6.205], [7.219, 9.412, 6.735], [8.988, 1.961, 7.806], [2.857, 10.295, 11.545], [6.587, 1.431, 11.975], [2.459, 2.173, 5.155], [8.832, 9.543, 6.836], [9.792, 4.77, 13.324], [4.324, 8.16, 11.002], [2.014, 8.14, 12.53], [1.864, 10.023, 14.988], [9.32, 8.074, 6.44], [2.61, 7.685, 8.525], [4.846, 8.746, 6.196], [6.202, 2.205, 7.456], [6.778, 5.261, 6.657], [8.237, 8.53, 12.151], [9.443, 6.507, 6.811], [9.736, 1.114, 10.403], [5.007, 0.293, 10.283], [1.699, 2.822, 7.647], [9.465, 6.393, 8.443], [7.808, 2.2, 5.405], [1.096, 0.826, 15.605], [6.11, 6.325, 10.498], [3.26, 8.761, 5.973], [0.721, 0.965, 12.665], [5.09, 1.649, 5.14], [9.194, 1.832, 6.181], [2.767, 1.614, 9.712], [2.821, 8.704, 11.243], [9.324, 9.931, 8.334], [0.053, 5.724, 10.826], [3.969, 6.852, 8.839], [2.619, 8.9, 7.45], [6.53, 4.688, 8.157], [8.926, 2.077, 12.953], [5.746, 2.804, 11.671], [3.077, 2.262, 8.283], [6.088, 8.315, 7.102], [6.265, 6.781, 6.612], [0.332, 4.64, 12.088], [4.183, 2.273, 11.828], [3.602, 1.123, 5.625], [6.232, 4.011, 12.612], [8.343, 5.433, 6.312], [1.749, 6.509, 7.813], [7.109, 9.475, 11.449], [9.327, 9.362, 12.988], [5.746, 3.326, 8.534], [8.925, 0.865, 9.041], [5.189, 7.38, 9.808], [5.972, 8.356, 8.735], [3.092, 10.142, 5.122], [4.138, 3.494, 8.383], [1.634, 0.641, 17.219], [0.202, 7.779, 20.854], [0.251, 9.53, 22.809], [1.357, 9.539, 19.324], [1.617, 9.528, 21.334], [4.248, 1.096, 16.842], [6.528, 6.041, 19.108], [6.866, 2.522, 21.352], [0.209, 7.971, 18.644], [5.454, 0.776, 20.864], [7.877, 2.681, 17.137], [4.12, 2.483, 18.99], [9.457, 4.273, 22.444], [1.083, 6.042, 19.046], [8.31, 9.526, 22.874], [0.043, 4.081, 18.774], [3.799, 4.289, 17.164], [7.977, 4.272, 21.066], [6.509, 4.172, 17.174], [6.866, 6.023, 21.352], [3.052, 9.526, 22.868], [8.311, 6.026, 22.874], [1.616, 2.528, 21.331], [6.634, 9.419, 19.18], [5.133, 7.704, 18.703], [4.733, 9.45, 15.291], [9.49, 9.782, 18.413], [6.869, 9.524, 21.348], [8.859, 4.783, 18.255], [1.572, 7.976, 17.235], [5.496, 2.522, 22.825], [5.45, 4.271, 20.866], [1.616, 6.028, 21.334], [2.732, 7.779, 21.05], [6.495, 7.747, 17.127], [7.98, 7.774, 21.061], [9.456, 7.775, 22.444], [5.212, 4.276, 18.743], [6.936, 0.746, 17.408], [5.451, 7.767, 20.865], [8.31, 2.522, 22.878], [9.458, 0.775, 22.443], [5.496, 6.02, 22.825], [3.26, 9.422, 16.592], [0.2, 4.277, 20.853], [5.363, 0.823, 18.725], [9.517, 2.248, 18.358], [9.188, 3.688, 15.864], [0.253, 2.528, 22.81], [2.546, 6.051, 17.376], [1.764, 4.873, 12.774], [4.199, 4.276, 22.446], [5.495, 9.524, 22.815], [2.823, 2.555, 17.414], [1.266, 4.168, 17.217], [2.734, 0.776, 21.048], [9.046, 7.497, 17.539], [4.199, 7.775, 22.446], [4.171, 9.558, 18.471], [1.931, 5.88, 15.419], [0.296, 0.727, 18.786], [2.73, 4.28, 21.05], [0.252, 6.026, 22.811], [7.813, 9.318, 17.39], [0.205, 0.782, 20.852], [4.2, 0.775, 22.445], [1.482, 2.48, 19.181], [7.496, 9.621, 15.4], [7.983, 0.774, 21.058], [7.652, 5.97, 17.198], [3.053, 2.527, 22.861], [3.053, 6.029, 22.865], [0.656, 4.148, 15.07], [3.955, 6.034, 18.997], [0.857, 9.673, 13.224], [6.108, 6.012, 12.364], [7.367, 5.903, 15.261], [6.192, 7.764, 14.836], [5.887, 0.57, 15.602], [2.801, 6.47, 13.638], [10.021, 0.736, 15.585], [8.621, 0.511, 14.265], [7.208, 2.047, 15.227], [4.817, 6.597, 13.687], [3.976, 7.467, 16.882], [7.956, 3.766, 14.074], [1.781, 2.308, 15.389], [7.418, 7.423, 12.963], [6.649, 2.565, 19.192], [0.196, 3.241, 11.337]]}, "structure_after_r2SCAN": {"cell_angstrom": [10.5, 10.5, 28.0], "elements": "O Si Si O O Si Si O O Si O O O O O O Si Si O O O O O Si O O O O O Si O O Si Si Si O O O O O Si O Si O O Si O Si O O O O O O Si Si Si O Si O Si O O O O O Si Si Si O O O O O O O Hf O O Hf Hf O Hf O Hf O O Hf O O O Hf O O Hf O Hf O O Hf O O O O Hf O O O Hf Hf O O O Hf O Hf O Hf O O O Hf O Hf O Hf O O O Hf O O Hf O O Hf O Hf O O O Hf O O Lu O Mg Mg O Lu Mg Lu O Mg O O O Lu O O O O", "tags": "011101101001001000001100111100000101100011010011010001100011010011011000122121121211212112122221111211222212211222212111211221121211122122112122111111111111111111", "positions_angstrom": [[3.617, 1.126, 7.256], [10.21, 1.73, 11.806], [6.562, 0.249, 10.745], [7.393, 0.706, 9.461], [2.63, 7.328, 5.429], [9.702, 6.652, 9.972], [3.705, 0.988, 10.882], [6.095, 4.151, 5.666], [9.049, 7.845, 10.705], [1.507, 3.139, 6.052], [9.418, 0.23, 5.883], [1.966, 8.268, 9.892], [2.141, 4.634, 5.813], [0.182, 6.115, 5.875], [6.06, 3.054, 10.083], [10.441, 2.784, 5.72], [6.279, 2.517, 5.857], [1.749, 6.162, 6.205], [7.219, 9.412, 6.735], [8.988, 1.961, 7.806], [2.905, 10.249, 11.546], [6.607, 1.343, 11.954], [2.459, 2.173, 5.155], [8.832, 9.543, 6.836], [9.914, 4.653, 13.248], [4.361, 8.112, 11.002], [2.048, 8.051, 12.473], [1.994, 9.817, 14.821], [9.32, 8.074, 6.44], [2.61, 7.685, 8.525], [4.846, 8.746, 6.196], [6.202, 2.205, 7.456], [6.778, 5.261, 6.657], [8.283, 8.489, 12.073], [9.443, 6.507, 6.811], [9.783, 1.041, 10.363], [5.017, 0.255, 10.245], [1.699, 2.822, 7.647], [9.465, 6.393, 8.443], [7.808, 2.2, 5.405], [1.258, 0.625, 15.449], [6.138, 6.269, 10.416], [3.26, 8.761, 5.973], [0.807, 0.91, 12.599], [5.09, 1.649, 5.14], [9.194, 1.832, 6.181], [2.785, 1.592, 9.708], [2.864, 8.666, 11.223], [9.324, 9.931, 8.334], [0.084, 5.675, 10.79], [3.969, 6.852, 8.839], [2.619, 8.9, 7.45], [6.53, 4.688, 8.157], [9.005, 2.002, 12.865], [5.791, 2.726, 11.651], [3.077, 2.262, 8.283], [6.088, 8.315, 7.102], [6.265, 6.781, 6.612], [0.424, 4.551, 11.986], [4.221, 2.228, 11.819], [3.602, 1.123, 5.625], [6.333, 3.918, 12.572], [8.343, 5.433, 6.312], [1.749, 6.509, 7.813], [7.113, 9.395, 11.394], [9.371, 9.336, 12.891], [5.746, 3.326, 8.534], [8.931, 0.854, 9.027], [5.208, 7.353, 9.788], [5.972, 8.356, 8.735], [3.092, 10.142, 5.122], [4.138, 3.494, 8.383], [1.816, 0.406, 17.048], [0.372, 7.515, 20.657], [0.42, 9.266, 22.612], [1.527, 9.285, 19.125], [1.786, 9.264, 21.137], [4.41, 0.857, 16.679], [6.7, 5.796, 18.918], [7.035, 2.258, 21.156], [0.384, 7.719, 18.444], [5.624, 0.513, 20.667], [8.03, 2.427, 17.025], [4.298, 2.243, 18.817], [9.627, 4.009, 22.248], [1.27, 5.796, 18.856], [8.479, 9.262, 22.678], [0.208, 3.836, 18.587], [3.981, 4.045, 16.983], [8.146, 4.008, 20.869], [6.687, 3.935, 16.997], [7.035, 5.759, 21.155], [3.222, 9.263, 22.672], [8.481, 5.762, 22.677], [1.786, 2.264, 21.135], [6.805, 9.152, 18.994], [5.304, 7.456, 18.516], [4.862, 9.242, 15.121], [9.665, 9.529, 18.211], [7.038, 9.26, 21.151], [9.01, 4.571, 18.198], [1.739, 7.731, 17.04], [5.665, 2.258, 22.628], [5.619, 4.007, 20.669], [1.785, 5.765, 21.137], [2.901, 7.515, 20.853], [6.676, 7.486, 16.956], [8.15, 7.51, 20.864], [9.625, 7.511, 22.247], [5.389, 4.038, 18.553], [7.094, 0.49, 17.256], [5.621, 7.504, 20.669], [8.48, 2.258, 22.681], [9.627, 0.511, 22.246], [5.666, 5.756, 22.628], [3.403, 9.189, 16.422], [0.37, 4.013, 20.656], [5.515, 0.567, 18.54], [9.696, 2.007, 18.187], [9.328, 3.553, 15.79], [0.422, 2.264, 22.613], [2.726, 5.802, 17.201], [1.89, 4.755, 12.597], [4.368, 4.012, 22.25], [5.664, 9.26, 22.618], [2.997, 2.325, 17.255], [1.45, 3.926, 17.047], [2.903, 0.512, 20.851], [9.231, 7.253, 17.323], [4.368, 7.511, 22.25], [4.339, 9.311, 18.289], [2.098, 5.629, 15.259], [0.46, 0.471, 18.598], [2.899, 4.016, 20.854], [0.421, 5.762, 22.614], [7.982, 9.065, 17.21], [0.374, 0.518, 20.656], [4.37, 0.511, 22.248], [1.656, 2.224, 18.994], [7.629, 9.414, 15.25], [8.152, 0.51, 20.861], [7.857, 5.717, 17.03], [3.223, 2.263, 22.664], [3.222, 5.765, 22.669], [0.806, 3.925, 14.927], [4.129, 5.789, 18.815], [0.884, 9.584, 13.109], [6.234, 5.887, 12.251], [7.492, 5.675, 15.088], [6.298, 7.559, 14.718], [6.034, 0.354, 15.44], [2.9, 6.352, 13.499], [10.175, 0.56, 15.471], [8.726, 0.414, 14.171], [7.377, 1.839, 15.108], [4.918, 6.44, 13.543], [4.149, 7.232, 16.696], [8.052, 3.663, 14.023], [1.961, 2.092, 15.236], [7.52, 7.323, 12.856], [6.832, 2.318, 18.996], [0.255, 3.165, 11.22]]}, "run_times": ["melt and quench of 2 cells with the learned potential PET-MAD, 64 runs (162 atoms): 2,270 to 4,951 s each on 4 vCPUs (AMD EPYC, Intel Xeon).", "r²SCAN relaxation, 128 runs (162 atoms): 87 to 965 s each on 16 vCPUs (AMD EPYC, Intel Xeon).", "HSE06 single point, 4 runs (162 atoms): 624 to 1,263 s each on 16 vCPUs (AMD EPYC, Intel Xeon)."]}